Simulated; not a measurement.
{"formula": "CsSmGeSe4", "space_group": "P2_12_12_1", "property": "an insulator's quasiparticle gap, as photoemission measures it", "method": {"name": "a repeat of G₀W₀, starting from the crystal as relaxed in r²SCAN+rVV10", "program": "Our DFT code for the ground state", "settings": {"start": "r²SCAN"}, "as_run": ["VASP couldn't repeat G₀W₀ from r²SCAN. VASP has no PAW file for GW of Sm."], "the_first_calculation_in_general": "One step of many-body perturbation theory corrects a starting functional's band edges for screened exchange and correlation. Excitons, phonons and spin–orbit coupling, which usually lower absorption edges, are left out. Started from r²SCAN it averaged 0.1 eV above 24 simple solids' measured gaps, and started from HSE06 0.3, scattering by 0.2. From r²SCAN, shallow filled d levels left gaps too narrow, by 1.4 eV in CuCl and 0.5 in ZnO, probably partly because our basis is incomplete. Our DFT code calculates the quasiparticle levels. Our own scripts extrapolate them in plane waves and k-points, interpolate the corrections onto the crystal's denser bands, and for heavy atoms may estimate spin–orbit coupling from its effect in r²SCAN.", "caveats": ["Our PAW files hold the 4f electrons of Sm in the core, as those of a trivalent ion, so its 4f moments and levels are left out unless a method treats that shell by name."]}, "values": {}, "structure": {"cell": {"a": 6.713, "b": 7.075, "c": 18.255}, "sites": [["Cs", "4a", -0.0012, 0.0085, 0.0304], ["Sm", "4a", 0.2066, 0.5165, 0.7265], ["Ge", "4a", 0.2113, 0.0186, 0.336], ["Se", "4a", 0.0541, 0.7385, 0.8568], ["Se", "4a", 0.0636, 0.5154, 0.0867], ["Se", "4a", 0.0953, 0.2574, 0.8498], ["Se", "4a", 0.1037, 0.0812, 0.2161]], "relaxed_in": "r²SCAN+rVV10", "starting_structure": "a measured one from the Crystallography Open Database"}, "notes_on_the_results": {"notes": ["VASP couldn't repeat G₀W₀ from r²SCAN. VASP has no PAW file for GW of Sm."]}}